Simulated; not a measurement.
{"formula": "Na2InMoF8", "space_group": "Cmmm", "property": "relaxed structure and formation energy", "method": {"name": "r²SCAN+U (U = 2.7 eV on Mo)", "program": "dft", "known_error": "On oxides and halides with a U in our tests, it missed measured formation enthalpies by 0.03 eV per atom and volumes by 1% on average. Its competing phases and elements may have used any of our builds. Put on one zero, their energies agreed within 0.13 meV per atom in nine of ten, but about one magnetic run in fifty ended in another state."}, "notes": ["A learned potential took the relaxation's first steps, and DFT finished it. No distortion of lower symmetry was looked for, except any that an order of spins or orbitals brings, so the crystal may be unstable against one.", "The hull is built from a list of measured and predicted phases of these elements, in the same method. Most of those were relaxed by a learned potential and then loosely by DFT, which in a few left the potential's cell as it was.", "The energies of the metals with a U, and of O₂, F₂ and Cl₂, each have a shift that is fitted to measured formation enthalpies.", "In our tests on fluorides of Cr and Co, the method favoured the metal's higher valence by about 0.2 eV per metal atom, which bears on the energy above the hull.", "A label such as F1 counts that element's sites, in the structure's order.", "The formation energy is relative to bcc Na, tetragonal In, Mo's fitted energy and F₂'s fitted energy.", "Our list of phases has no other structure of this formula, so none was compared.", "The gap in r²SCAN+U may be too narrow, but a U on Mo or W can also open a gap in a crystal that is really a metal.", "r²SCAN+U can choose the wrong magnetic order, or give one to a crystal that really has none."], "caution": "Some of these results are doubtful; see the notes after them.", "structure": {"cell": {"a": 7.009, "b": 7.2, "c": 6.728}, "sites": [["Na", "4k", 0, 0, 0.2527], ["In", "2b", 0.5, 0, 0], ["Mo", "2c", 0.5, 0, 0.5], ["F", "4g", 0.2123, 0, 0], ["F", "4h", 0.211, 0, 0.5], ["F", "8n", 0, 0.32, 0.2533]], "relaxed_in": "r²SCAN+U (U = 2.7 eV on Mo)", "before_relaxation": {"source": "a calculated one from the Alexandria database", "space_group": "Cmmm", "cell": {"a": 7.142, "b": 7.408, "c": 6.834}, "sites": [["Na", "4k", 0, 0, 0.2527], ["In", "2b", 0.5, 0, 0], ["Mo", "2c", 0.5, 0, 0.5], ["F", "4g", 0.214, 0, 0], ["F", "4h", 0.211, 0, 0.5], ["F", "8n", 0, 0.3214, 0.2531]]}}, "values": {"formation_energy_eV_per_atom": -2.883, "energy_above_hull_meV_per_atom": 18, "band_gap_eV": 3.01, "gap_is_direct": false, "least_direct_gap_eV": 3.08, "density_g_per_cm3": 4.0, "volume_Å3_per_atom": 14.15, "magnetic_order": "ferromagnetic", "kind_of_order_is_decided_in_this_method": false, "net_moment_μB_per_formula_unit": 3.0, "dimensions_of_bonding": 3, "is_polar": false, "nearest_neighbours_Å": {"In–F": 2.02, "Mo–F": 2.03, "Na–F": 2.23}, "neighbours": {"Na": "6 F (2 at 2.23, 2 at 2.26 and 2 at 2.30 Å) [NaF₆ octahedron, angles 82 to 97°]", "In": "6 F (2 at 2.02 and 4 at 2.14 Å) [InF₆ octahedron, angles 74 to 106°]", "Mo": "6 F (2 at 2.03 and 4 at 2.11 Å) [MoF₆ octahedron, angles 76 to 104°]", "F1": "1 In at 2.02 Å and 2 Na at 2.26 Å", "F2": "1 Mo at 2.03 Å and 2 Na at 2.23 Å", "F3": "1 Mo at 2.11 Å, 1 In at 2.14 Å and 1 Na at 2.30 Å"}, "shortest_distances_of_other_pairs_Å": {"Na–Na": 3.33, "In–Mo": 3.36, "Na–Mo": 3.88, "Na–In": 3.89}, "lowest_mixture_of_other_formulas": [{"formula": "NaInF4", "space_group": "P2_1", "share_of_atoms": 0.5, "formation_energy_eV_per_atom": -2.914, "structure_is_from": "our own calculations"}, {"formula": "NaMoF4", "space_group": "P2_1/c", "share_of_atoms": 0.5, "formation_energy_eV_per_atom": -2.89, "structure_is_by_analogy": true}], "energy_above_that_mixture_meV_per_atom": 18}, "notes_on_the_results": {"notes": ["Another state ties with parallel spins, which are shown by convention.", "The lowest orders that were compared lie within 1 meV per magnetic atom of each other, so in this method the crystal would order only below about 10 K, if at all, unless other pairs of spins couple more strongly.", "Through its 6 F, Na shares edges with 2 Na, and corners with 4 In and 4 Mo. Through its 6 F, In shares edges with 2 Mo, and corners with 8 Na. Through its 6 F, Mo shares edges with 2 In, and corners with 8 Na.", "The magnetic order is undecided, since the lowest states are too close to rank with confidence.", "Occupations of the d shells' natural orbitals, out of 1 for each spin, with U = 2.7 eV on Mo: Mo, majority 0.99, 0.98 × 2, 0.25, 0.21 and minority 0.22, 0.18, 0.10, 0.09, 0.06.", "The band gap runs from the top of the valence bands at Γ in the majority spin to the bottom of the conduction bands at Γ in the other. The least direct gap within one spin lies at Γ."]}, "run_times": {"relaxation_and_ground_state": ["The learned potential PET-MAD, first guess at the structure, which DFT may not use (12 atoms): 18 s on 4 vCPUs (AMD EPYC).", "r²SCAN+U single point, 8 runs: from 10 s (12 atoms, 72 k-points, light settings) to 32 s (12 atoms, 216 k-points, spin-polarised) on 4 vCPUs (Intel Xeon), summing to 2.9 min.", "r²SCAN+U single point, 4 runs (spin-polarised): from 9 s (24 atoms, 32 k-points, light settings) to 19 s (24 atoms, 128 k-points) on 16 vCPUs, summing to 47 s.", "r²SCAN+U relaxation (12 atoms, 72 k-points, spin-polarised, 6 steps): 18 s on 16 vCPUs (Intel Xeon).", "r²SCAN+U single point with band energies, 2 runs (12 atoms, 256 k-points, spin-polarised): 15 s (bands at 15 k-points) and 20 s (bands at 79 k-points) on 16 vCPUs (Intel Xeon).", "Together these used 40 vCPU-minutes."]}}